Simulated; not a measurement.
{"title": "On fluorinated monoclinic HfO₂(-111), with 18.3 F per nm², one Hf atom takes 2 THF", "sort": "ligand addition", "process": "A model of a step in thermal atomic layer etching. Materials and reagents are varied systematically, so this pair needn't be a known or workable etch.", "surface": "fluorinated monoclinic HfO₂(-111), with 18.3 F per nm². The reacting atom is one of the top Hf atoms, chosen for its bonds to F. As prepared it has 5 F and 3 O as neighbours, of which 1 F is terminal. But the starting surface here is a rebuilt form that a search found, 1.19 eV below the prepared one in r²SCAN+rVV10, in which the Hf atom has already come out onto the surface, 6.3 Å from its site, and has 6 F as neighbours. An O and an F have also traded sites 8 Å from that atom, which gives 0.2 eV of that gain.", "notation": "Each energy is that of its equation's right side less the left, so it's negative where energy is released. What isn't in square brackets is a gas. THF is tetrahydrofuran.", "series": [{"series": "On fluorides and fluorinated surfaces, a metal atom takes 2 THF", "what_changes": "the surface", "here": "fluorinated monoclinic HfO₂(-111), with 18.3 F per nm²"}, {"series": "On fluorinated monoclinic HfO₂(-111), with 18.3 F per nm², one Hf atom takes 2 of a neutral base", "what_changes": "the ligand", "here": "THF"}, {"series": "On fluorinated monoclinic HfO₂(-111), with 18.3 F per nm², one Hf atom takes one THF after another", "what_changes": "their number", "here": 2}], "method": {"slab": "The slab was cut from the bulk crystal, with 3 trilayers, of which the lowest is held. Some of the top layer's O were each exchanged for two F, at places that were sought with the learned potential PET-MAD and ranked in r²SCAN+rVV10. That layer is an oxyfluoride, with about a quarter of the F below the surface. Its back has the same ending, which is held too. For this record DFT relaxed all but the 48 held atoms of the slab's 132 (Hf₃₆O₄₈F₄₈), in a periodic cell of 11.87 by 12.09 Å at 114° (1.31 nm²) that is 30 Å high.", "dft": "Plane-wave PAW DFT in our DFT code, with a cutoff of 570 eV (around which the plane waves fade out), the Γ point alone, Gaussian smearing of 0.02 eV and a dipole correction. Each gas is one molecule in a box, at the same cutoff. Structures were converged on r²SCAN+rVV10's own forces, to 0.03 eV/Å unless a doubt says otherwise, by our optimiser, in which a learned potential only chooses the next point. Each energy is then a single point with a search for lower electronic states, magnetic ones included. The values in HSE06-D3(BJ), rev-vdW-DF2, RPBE and ωB97M-V are such single points on r²SCAN+rVV10's structures, and not those methods' own minima or saddles. RPBE has no dispersion term, so can put a state that dispersion binds, as it does a large adsorbed molecule, far too high.", "search": "Each changed surface was searched with the potential PET-MAD-S 1.6, learned from r²SCAN without spin, with D3(BJ) added, in 528 to 816 relaxations from random starts, short hot dynamics, ligands placed anew and hops of anions. Only forms in which every ligand is whole and bonded to the reacting atom, and no other metal atom has moved by over 1.6 Å, were counted. Those counts include a deeper search, from new starts and with more moves of anions, for the starting surface, the surface with 1 THF on its Hf atom, the surface with 2 THF on its Hf atom and the surface without its Hf atom and 4 F. The prepared surface stays the start unless DFT puts another form over 0.1 eV lower. A further search began from a form of the state before that DFT had relaxed. More starts were then made from these states' forms and their relatives' (with other ligands, or more or fewer, on this slab or a like one), and most were first relaxed and ranked with a second learned potential. Such a start led DFT to the given form of [the starting surface], [the surface with 1 THF on its Hf atom] and [the surface without its Hf atom and 4 F]. This record's counts and times leave out that ranking, and the starts that weren't kept. Molecules' shapes and spins were searched with the learned potential OrbMol-v2. DFT relaxed the lowest one or few of each, and its own lowest is given. A lower form may exist."}, "known_errors": ["This sort of step hasn't been checked against measurements on surfaces.", "A search with twice the effort and another seed led DFT to a form of one of the changed surfaces over 0.1 eV lower in 11 of 46 repeated cases (by up to 1.33 eV). Those repeats were made without any deeper search. On halides, slabs with 1.5 to 2.1 times the atoms changed 12 cases' energies by 0.076 eV on average (2.1% of their mean size), and by at most 0.22. VASP, on the same structures and where it found the same total moments, changed 26 cases' energies by 0.035 eV on average (1.3% of their mean size), and by at most 0.18. A finer k-mesh changed 24 cases' energies by 0.007 eV on average (0.2% of their mean size), and by at most 0.08.", "With two or more ligands on the atom, one search alone can miss a far lower form. ", "Molecules and crystals passed our check of the changes between like cases, against measured or tabulated enthalpies, which include the vibrations that these energies lack. r²SCAN+rVV10's mean errors, with their shares of the enthalpies' mean size, were 0.17 eV (5%) for 19 sublimations of halides, 0.10 eV (9%) for 13 gaseous dimers and adducts, 0.31 eV (33%) for 9 gas reactions that each exchange two to four F for Cl (half of it from InF₃ alone) and 0.33 eV (35%) for 4 reactions that form gaseous acetylacetonates. In the first two groups its values mostly lie above the enthalpies. On r²SCAN+rVV10's structures the four shares were 4, 8, 50 and 52% in HSE06-D3(BJ); 11, 10, 39 and 46% in rev-vdW-DF2; 43, 42, 41 and 53% in RPBE; 4, 5, 35 and 24% in ωB97M-V.", "Energies are electronic ones, extrapolated to no smearing, with no zero-point, thermal or entropy terms and no spin–orbit coupling. They hold for this slab and coverage, and the slab's size wasn't varied for this case.", "These are differences between minima. No barrier was calculated, nor any decomposition of the ligands, and each gas is the one written molecule, though some would condense or form larger ones."], "values": [{"quantity": "energy to take up the last ligand", "definition": "[the surface with 1 THF on its Hf atom] + THF → [the surface with 2 THF on its Hf atom]", "eV": {"r²SCAN+rVV10": -1.29, "HSE06-D3(BJ)": -1.19, "rev-vdW-DF2": -1.05, "RPBE": -0.03, "ωB97M-V": -1.33}, "agreement": "The 4 methods with dispersion agree on the sign, and span 0.28 eV, or 22% of r²SCAN+rVV10's value."}, {"quantity": "energy for the atom to leave with its ligands", "definition": "[the surface with 2 THF on its Hf atom] → [the surface without its Hf atom and 4 F] + HfF₄(THF)₂", "eV": {"r²SCAN+rVV10": 3.96, "HSE06-D3(BJ)": 3.75, "rev-vdW-DF2": 3.06, "RPBE": 0.27, "ωB97M-V": 4.1}, "agreement": "The 4 methods with dispersion agree on the sign, and span 1.04 eV, or 26% of r²SCAN+rVV10's value. RPBE, without dispersion, has the same sign as r²SCAN+rVV10."}, {"quantity": "energy for the atom to leave as its plain halide", "definition": "[the starting surface] → [the surface without its Hf atom and 4 F] + HfF₄", "eV": {"r²SCAN+rVV10": 2.78, "HSE06-D3(BJ)": 2.59, "rev-vdW-DF2": 2.19, "RPBE": 1.03, "ωB97M-V": 2.87}, "agreement": "The 4 methods with dispersion agree on the sign, and span 0.68 eV, or 24% of r²SCAN+rVV10's value. RPBE, without dispersion, has the same sign as r²SCAN+rVV10."}, {"quantity": "energy of the whole removal from this site", "definition": "[the starting surface] + 2 THF → [the surface without its Hf atom and 4 F] + HfF₄(THF)₂", "eV": {"r²SCAN+rVV10": 0.7, "HSE06-D3(BJ)": 0.79, "rev-vdW-DF2": 0.46, "RPBE": 0.2, "ωB97M-V": 0.79}, "agreement": "The 4 methods with dispersion agree on the sign, and span 0.33 eV, or 47% of r²SCAN+rVV10's value. RPBE, without dispersion, has the same sign as r²SCAN+rVV10."}], "notes": ["With 1 THF, 1 of the surface's own O has changed site. That state's energy includes this, on which the methods can differ much.", "With 2 THF, 1 of the surface's own O has changed site. That state's energy includes this, on which the methods can differ much."], "states": {"about": "All of these are r²SCAN+rVV10's, unless a key names another method. An atom's number is its place in the cell, and a bonded neighbour is any atom within about 1.3 times the sum of the covalent radii. A slab's gap and edges are those of the whole thin slab at its k-points, surface states and underside included, so they aren't the material's own. Where a molecule has no bound empty level, its LUMO is a state of its box. The dipole is the whole cell's, and is positive where its positive end is on top. Numbers differ from state to state. Positions are those of the reacting atom, its ligands and their bonded neighbours, or of the atoms around a vacancy, with the vacuum along +z.", "each": [{"state": "the starting surface", "formula": "Hf₃₆O₄₈F₄₈", "other_starts_relaxed_by_dft_lie_higher_by_eV": [0.22, 0.35, 0.62, 0.67, 0.68, 0.76, 0.77, 0.9, 1.19], "bonded_neighbours_Å": {"Hf112": "F127 1.88, F131 1.89, F95 1.89, F125 2.19, F130 2.20, F128 2.22"}, "bonds_that_tie_it_to_the_surface_Å": {"Hf112": [2.19, 2.2, 2.22]}, "bader_charges_e": {"Hf112": 2.85}, "gap_eV": {"r²SCAN+rVV10": 5.09, "HSE06-D3(BJ)": 6.27}, "band_edges_from_the_vacuum_eV": {"r²SCAN+rVV10": {"highest_filled": -9.91, "lowest_empty": -4.83}, "HSE06-D3(BJ)": {"highest_filled": -10.78, "lowest_empty": -4.51}}, "dipole_e_Å": -0.24, "positions_Å": "F95 0.26 -3.77 18.75; Hf112 -0.50 -2.18 18.07; F125 -1.22 -0.74 16.59; F127 -1.98 -1.86 19.19; F128 0.85 -2.43 16.33; F130 -1.84 -3.41 16.84; F131 0.70 -0.86 18.68"}, {"state": "the surface with 1 THF on its Hf atom", "formula": "Hf₃₆C₄H₈O₄₉F₄₈", "other_starts_relaxed_by_dft_lie_higher_by_eV": [0.44, 0.53, 0.58, 1.26, 1.38, 1.51, 1.54, 1.55, 1.99], "bonded_neighbours_Å": {"Hf112": "F131 1.89, F95 1.89, F130 2.05, F128 2.13, F125 2.13, O133 2.11"}, "bonds_that_tie_it_to_the_surface_Å": {"Hf112": [2.05, 2.13, 2.13]}, "ligands'_bonds_to_metal_atoms_Å": ["THF: O133–Hf112 2.11"], "rise_from_its_starting_place_Å": -0.11, "bader_charges_e": {"Hf112": 2.87, "O133": -1.12, "sum over the ligands": 0.16}, "gap_eV": {"r²SCAN+rVV10": 5.02, "HSE06-D3(BJ)": 6.22}, "dipole_e_Å": 1.05}, {"state": "the surface with 2 THF on its Hf atom", "formula": "Hf₃₆C₈H₁₆O₅₀F₄₈", "other_starts_relaxed_by_dft_lie_higher_by_eV": [0.03, 0.2, 0.23, 0.28, 1.72, 1.87, 2.05, 2.12], "bonded_neighbours_Å": {"Hf112": "F122 1.90, F117 1.92, F121 2.13, F130 2.14, F101 2.19, O146 2.20, O133 2.23"}, "bonds_that_tie_it_to_the_surface_Å": {"Hf112": [2.13, 2.14, 2.19]}, "ligands'_bonds_to_metal_atoms_Å": ["THF: O133–Hf112 2.23", "THF: O146–Hf112 2.20"], "rise_from_its_starting_place_Å": -0.06, "bader_charges_e": {"Hf112": 2.87, "O133": -1.11, "O146": -1.11, "sum over the ligands": 0.25}, "gap_eV": {"r²SCAN+rVV10": 4.47, "HSE06-D3(BJ)": 5.67}, "band_edges_from_the_vacuum_eV": {"r²SCAN+rVV10": {"highest_filled": -7.22, "lowest_empty": -2.75}, "HSE06-D3(BJ)": {"highest_filled": -8.1, "lowest_empty": -2.42}}, "dipole_e_Å": 1.29, "positions_Å": "F101 -1.11 -0.77 16.54; Hf112 -0.31 -2.18 18.01; F117 1.32 -2.53 18.96; F121 0.91 -2.53 16.30; F122 -1.70 -1.84 19.27; F130 -1.74 -3.21 16.80; O133 -0.41 -4.32 18.63; C134 -1.63 -5.13 18.79; C135 -1.14 -6.42 19.43; C136 0.21 -6.60 18.73; C137 0.77 -5.19 18.73; H138 -2.32 -4.54 19.38; H139 -2.04 -5.33 17.81; H140 -1.01 -6.30 20.50; H141 -1.82 -7.24 19.22; H142 0.88 -7.29 19.25; H143 0.06 -6.97 17.72; H144 1.28 -4.93 19.66; H145 1.42 -4.96 17.88; O146 0.45 -0.18 18.50; C147 -0.37 1.04 18.54; C148 0.50 2.09 19.21; C149 1.91 1.63 18.84; C150 1.82 0.13 18.97; H151 -0.61 1.31 17.52; H152 -1.28 0.79 19.09; H153 0.28 3.08 18.83; H154 0.37 2.08 20.29; H155 2.15 1.91 17.81; H156 2.68 2.03 19.49; H157 2.51 -0.42 18.34; H158 1.89 -0.21 20.00"}, {"state": "THF", "formula": "C₄H₈O", "bader_charges_e": {"O1": -1.09}}, {"state": "the surface without its Hf atom and 4 F", "formula": "Hf₃₅O₄₈F₄₄", "other_starts_relaxed_by_dft_lie_higher_by_eV": [0.29, 0.32, 0.35, 0.35, 0.69, 0.93, 1.0, 1.0, 1.02, 1.18], "bonded_neighbours_Å": {"F124": "Hf105 1.89", "F126": "Hf111 1.89", "F121": "Hf103 1.89", "Hf105": "F124 1.89, F100 2.22, O93 2.11, O110 2.14, O88 2.18, O86 2.21, O80 2.23", "F123": "Hf106 1.90", "Hf112": "F127 1.87, F116 2.10, F99 2.22, F113 2.43, O85 2.05, O110 2.12, O88 2.14", "Hf106": "F123 1.90, F119 2.18, O89 2.10, O108 2.12, O85 2.14, O91 2.23, O79 2.27"}, "gap_eV": {"r²SCAN+rVV10": 5.04, "HSE06-D3(BJ)": 6.23}, "dipole_e_Å": -0.01, "positions_Å": "Hf105 -3.50 9.35 14.50; Hf106 2.61 13.06 14.53; Hf112 -0.61 10.79 15.18; F121 -6.46 10.78 16.63; F123 2.82 12.85 16.41; F124 -3.72 9.42 16.38; F126 -7.11 7.24 16.94"}, {"state": "HfF₄(THF)₂", "formula": "HfC₈H₁₆O₂F₄", "other_starts_relaxed_by_dft_lie_higher_by_eV": [0.07], "bonded_neighbours_Å": {"Hf1": "F4 1.92, F2 1.92, F5 1.95, F3 1.95, O19 2.29, O6 2.29"}, "bader_charges_e": {"Hf1": 2.83, "F2": -0.73, "F3": -0.75, "F4": -0.73, "F5": -0.75, "O6": -1.12, "O19": -1.12}, "homo_lumo_gap_eV": {"r²SCAN+rVV10": 6.74, "HSE06-D3(BJ)": 7.27}, "positions_Å": "Hf1 11.61 10.15 8.35; F2 10.93 11.41 7.06; F3 10.59 10.71 9.91; F4 13.32 10.94 8.70; F5 12.16 8.68 7.20; O6 9.62 9.05 8.03; C7 9.40 8.02 7.02; C8 7.91 7.81 7.02; C9 7.39 9.22 7.28; C10 8.37 9.74 8.31; H11 9.76 8.40 6.06; H12 10.00 7.16 7.30; H13 7.62 7.14 7.84; H14 7.55 7.38 6.09; H15 6.36 9.25 7.64; H16 7.45 9.81 6.36; H17 8.55 10.81 8.25; H18 8.08 9.49 9.33; O19 12.22 8.57 9.88; C20 13.42 7.76 9.65; C21 13.99 7.49 11.03; C22 12.74 7.51 11.91; C23 11.96 8.66 11.31; H24 13.09 6.86 9.14; H25 14.08 8.33 8.99; H26 14.53 6.55 11.06; H27 14.67 8.29 11.32; H28 12.96 7.66 12.96; H29 12.18 6.57 11.80; H30 12.32 9.63 11.67; H31 10.88 8.61 11.45"}, {"state": "HfF₄", "formula": "HfF₄", "bonded_neighbours_Å": {"Hf1": "F5 1.89, F2 1.89, F4 1.89, F3 1.89"}, "bader_charges_e": {"Hf1": 2.78, "F5": -0.69}}]}, "run_times": ["r²SCAN+rVV10 relaxation in our DFT code, with the learned potential PET-MAD choosing the steps, 45 runs (127 to 158 atoms): 49 to 398 s each on 16 vCPUs (AMD EPYC, AMD EPYC 9755, Intel Xeon).", "r²SCAN+rVV10 single point in our DFT code, with a search for lower electronic states, 45 runs (127 to 158 atoms): 107 to 519 s each on 16 vCPUs (AMD EPYC, AMD EPYC 9755, Intel Xeon, Intel Xeon 6975P-C).", "search for low forms with the learned potential PET-MAD and D3(BJ), 12 runs (127 to 158 atoms): 821 to 8,477 s each on 16 vCPUs (AMD EPYC, Intel Xeon).", "search for low forms with the learned potential PET-MAD and D3(BJ), 2 runs (132 atoms): 2,645 to 3,143 s each on 32 vCPUs (AMD EPYC).", "rev-vdW-DF2 single point in our DFT code, with a search for lower electronic states, 5 runs (127 to 158 atoms): 71 to 193 s each on 16 vCPUs (AMD EPYC, AMD EPYC 9755).", "RPBE single point in our DFT code, with a search for lower electronic states, 5 runs (127 to 158 atoms): 51 to 195 s each on 16 vCPUs (AMD EPYC, AMD EPYC 9755).", "HSE06-D3(BJ) single point in our DFT code, with a search for lower electronic states, 5 runs (127 to 158 atoms): 23 to 31 s each on one H100.", "ωB97M-V single point in our DFT code, with a search for lower electronic states, 5 runs (127 to 158 atoms): 56 to 68 s each on one H100.", "search for a molecule's low forms with the learned potential OrbMol-v2, 3 runs (5 to 31 atoms): 16 to 235 s each on 8 vCPUs (AMD EPYC, Intel Xeon).", "r²SCAN+rVV10 relaxation of a molecule in our DFT code, with the learned potential OrbMol-v2 choosing the steps, 4 runs (5 to 31 atoms): 16 to 116 s each on 16 vCPUs (AMD EPYC).", "r²SCAN+rVV10 single point of a molecule in our DFT code, with a search for lower electronic states, 2 runs (5 to 13 atoms): 41 to 57 s each on 8 vCPUs (AMD EPYC).", "rev-vdW-DF2 single point of a molecule in our DFT code, with a search for lower electronic states, 2 runs (5 to 13 atoms): 22 to 26 s each on 8 vCPUs (AMD EPYC).", "RPBE single point of a molecule in our DFT code, with a search for lower electronic states, 2 runs (5 to 13 atoms): 11 to 13 s each on 8 vCPUs (AMD EPYC).", "HSE06-D3(BJ) single point of a molecule in our DFT code, with a search for lower electronic states (13 atoms): 38 s on 8 vCPUs (AMD EPYC).", "a run of our DFT code that needed more memory (13 atoms): 41 s on 8 vCPUs (AMD EPYC).", "ωB97M-V single point of a molecule in our DFT code, with a search for lower electronic states (13 atoms): 18 s on one H200.", "r²SCAN+rVV10 single point of a molecule in our DFT code, with a search for lower electronic states, 2 runs (31 atoms): 102 to 174 s each on 16 vCPUs (Intel Xeon).", "rev-vdW-DF2 single point of a molecule in our DFT code, with a search for lower electronic states (31 atoms): 89 s on 16 vCPUs (Intel Xeon).", "RPBE single point of a molecule in our DFT code, with a search for lower electronic states (31 atoms): 155 s on 16 vCPUs (Intel Xeon).", "HSE06-D3(BJ) single point of a molecule in our DFT code, with a search for lower electronic states (31 atoms): 12 s on one H100.", "ωB97M-V single point of a molecule in our DFT code, with a search for lower electronic states, 2 runs (5 to 31 atoms): 17 to 35 s each on one H100.", "HSE06-D3(BJ) single point of a molecule in our DFT code, with a search for lower electronic states (5 atoms): 11 s on one H200."]}